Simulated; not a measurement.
{"formula": "BaGdAuSe3", "space_group": "Cmcm", "property": "magnetic ground state among collinear orders", "method": {"name": "r²SCAN+rVV10", "program": "dft", "known_error": "On compounds whose moments are Gd's in our tests, it told rightly whether a magnet has a net moment or is an antiferromagnet in 74 of 88, and gave a net moment to 14 of the 68 antiferromagnets. Its competing phases and elements may have used one too. Put on one zero, their energies agreed within 0.13 meV per atom in nine of ten, but about one magnetic run in fifty ended in another state."}, "notes": ["The moments are spins alone, and a site's is that within a sphere whose radius is about 0.4 of its atom's shortest bond.", "The values with spin–orbit coupling rest on a further run, with no atom moved and the spins started along c. All the others leave it out.", "The gap in r²SCAN+rVV10 is typically 20 to 30% too narrow, by our tests."], "caution": "Some of these results are doubtful; see the notes after them.", "values": {"magnetic_order": "antiferromagnetic", "kind_of_order_is_decided_in_this_method": true, "net_moment_μB_per_formula_unit": 0.0, "site_moments_μB": {"Gd": [6.98, -6.98]}, "with_spin_orbit": {"sizes_of_spin_moments_μB": {"Gd": 6.95}}, "without_it_on_the_same_k_points": {"sizes_of_spin_moments_μB": {"Gd": 6.98}}, "list_of_orders": [{"order": "the ground state's order (spins opposed in all of the Gd–Gd pairs at 4.23 Å, none at 5.36 Å and half at 7.37 Å)", "energy_meV_per_magnetic_atom": -0.6}, {"order": "spins opposed in all of the Gd–Gd pairs at 4.23 Å, half at 5.36 Å and half at 7.37 Å", "energy_meV_per_magnetic_atom": -0.5}, {"order": "spins opposed in none of the Gd–Gd pairs at 4.23 Å, all at 5.36 Å and all at 7.37 Å", "energy_meV_per_magnetic_atom": -0.3}, {"order": "spins opposed in all of the Gd–Gd pairs at 4.23 Å, all at 5.36 Å and half at 7.37 Å", "energy_meV_per_magnetic_atom": -0.3}, {"order": "parallel spins", "energy_meV_per_magnetic_atom": 0}]}, "structure": {"cell": {"a": 4.235, "b": 14.117, "c": 10.712}, "sites": [["Ba", "4c", 0, 0.2484, 0.25], ["Gd", "4a", 0, 0, 0], ["Au", "4c", 0, 0.5356, 0.25], ["Se", "4c", 0, 0.9208, 0.25], ["Se", "8f", 0, 0.3607, 0.5507]], "relaxed_in": "r²SCAN+rVV10", "starting_structure": "a measured one from the Crystallography Open Database"}, "ground_state": {"method": "r²SCAN+rVV10", "program": "dft", "energy_above_hull_meV_per_atom": 3}, "notes_on_the_results": {"notes": ["By their coarse meshes of k-points, the list's energies can be several meV off.", "The lowest orders that were compared lie within 1 meV per magnetic atom of each other, so in this method the crystal would order only below about 10 K, if at all, unless other pairs of spins couple more strongly.", "Spins are opposed in all of the Gd–Gd pairs at 4.23 Å and in none at 5.36 Å. The spins form alternating (110) layers, 4.1 Å apart.", "This is the lowest state found from nine collinear starts. The list's distances and energies, per Gd, are from rougher runs with fewer k-points, on the structure relaxed from parallel spins. With the full k-points, and relaxed only where that promised a gain, this state lies 0.5 meV per Gd below parallel spins. Relaxing this order promised next to no gain, so its structure is the one to which the parallel start relaxed. The list leaves out further states, from −0.3 up."]}}